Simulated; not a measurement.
{"material": "Si₀.₁₂₅Ge₀.₈₇₅/GaAs on GaAs(110)", "family": "junctions between semiconductors of different families", "design": {"substrate": "GaAs", "face": "110", "first": "Si0.125Ge0.875", "second": "GaAs"}, "junction": "Si₀.₁₂₅Ge₀.₈₇₅/GaAs on GaAs(110)", "substrate": "GaAs", "face": "110", "method": "VASP. Each layer is strained to the substrate's lattice and relaxed in r²SCAN+rVV10. Its band edges are HSE06's, plus the shift that spin–orbit coupling gives the valence edge in r²SCAN. A superlattice of the two, relaxed in r²SCAN, lines them up. An alloy's conduction edge is the centre of its lowest unfolded valley. Its valence edge comes from the centre of its cell's three top levels, split again by the standard three-band formula, with its parents' calculated splitting under this strain and the cell's own strength of spin–orbit coupling.", "check_against_measurements": {"summary": "Against 14 measured junctions between families, the barrier for holes missed by 0.38 eV on average and by up to 0.75. Ten have germanium or its tin alloy as one side, six of them from one laboratory, and all ten steps came out too large in size. Only two join a III–V to a II–VI, and both came out about 0.2 eV too small. The other two, with silicon and copper chloride, came out 0.6 eV too small, and silicon-rich layers were left out of these rules after that was seen. Ten were measured on (001), where the offset depends on the interface's make-up, and all were calculated on (110). Barriers for electrons missed by 0.34 on average, their changes were no better than predicting none, and the gaps weren't scored.", "properties": {"barrier for holes": {"bar": "missed, with values 0.38 eV off on average against a bar of 0.34, though its error in a change is 0.17 where predicting no change has 0.49", "least_change_taken_as_resolved": "0.65 eV"}}, "failed": {"barrier for electrons": "an error in a change of 0.34 eV, against a bar of 0.17 and 0.33 for predicting no change"}}, "limits": "The atoms are at rest and the interfaces abrupt. Each layer is taken as coherent and uniform, whether or not it could be grown so. This method's gaps are mostly too small, by up to about 0.3 eV in cubic III–V compounds, 0.5 in cubic II–VI ones and 0.9 in ZnO, so it can close a narrow gap that is really open. Real interfaces between families mix and dope each other, which is left out. Against the centre of the top levels in cells of 256 atoms, in r²SCAN without spin–orbit coupling, an alloy's valence edge was mostly within 0.04 eV, but up to 0.12 too low in alloys of very unlike anions, whose highest, partly localised level lay up to 0.18 above it. The small cell also mixes the valleys, so the conduction edge can lie 0.3 eV above the cell's lowest level, and is then uncertain by about 0.1.", "definition": "A barrier is the step in energy that a carrier meets in passing from the first layer into the second, as the mean of the superlattice's two interfaces. For electrons it is the second layer's conduction edge less the first's, and for holes the first layer's valence edge less the second's.", "barriers_eV": {"HSE06": {"electrons": 0.038, "holes": 0.54}, "HSE06 with spin–orbit coupling": {"electrons": 0.038, "holes": 0.502}}, "alignment_as_calculated": "of type I, with both carriers in the first layer, though its smaller barrier is near enough to zero for the method's error to change the type", "first_layer": {"material": "Si0.125Ge0.875", "cell": "one special quasirandom structure of 32 atoms", "unstrained_a_by_Vegards_law_A": 5.623, "mean_strain_in_plane_percent": 0.5, "strain_along_growth_axis_percent": -0.26, "mean_tensile_stress_in_plane_GPa": 1.0, "mean_bond_lengths_A": {"Ge–Ge": 2.451, "Si–Ge": 2.413, "Si–Si": 2.372}, "band_gap_eV": {"HSE06": 0.834, "HSE06 with spin–orbit coupling": 0.764}, "HSE06_valleys_above_conduction_edge_eV": {"L": [0.02, 0.0, 0.09, 0.09], "Δ": [0.17, 0.16, 0.19], "X": [0.32, 0.29, 0.28], "Γ": [0.3]}, "splitting_of_top_two_valence_bands_from_its_parents_under_this_strain_eV": 0.042, "small_cells_own_highest_level_above_the_valence_edge_eV": 0.005, "structure_before_relaxing": {"cell_A": [[7.992, 0.0, 0.0], [0.0, 11.302, 0.0], [0.0, 0.0, 7.928]], "symbols": ["Si", "Si", "Ge", "Ge", "Ge", "Ge", "Ge", "Si", "Ge", "Ge", "Ge", "Ge", "Ge", "Ge", "Ge", "Si", "Ge", "Ge", "Ge", "Ge", "Ge", "Ge", "Ge", "Ge", "Ge", "Ge", "Ge", "Ge", "Ge", "Ge", "Ge", "Ge"], "positions_A": [[0.0, 0.0, 0.991], [0.0, 1.413, 2.973], [1.998, 2.826, 2.973], [1.998, 4.238, 0.991], [0.0, 0.0, 4.955], [0.0, 1.413, 6.937], [1.998, 2.826, 6.937], [1.998, 4.238, 4.955], [0.0, 5.651, 0.991], [0.0, 7.064, 2.973], [1.998, 8.476, 2.973], [1.998, 9.889, 0.991], [0.0, 5.651, 4.955], [0.0, 7.064, 6.937], [1.998, 8.476, 6.937], [1.998, 9.889, 4.955], [3.996, 0.0, 0.991], [3.996, 1.413, 2.973], [5.994, 2.826, 2.973], [5.994, 4.238, 0.991], [3.996, 0.0, 4.955], [3.996, 1.413, 6.937], [5.994, 2.826, 6.937], [5.994, 4.238, 4.955], [3.996, 5.651, 0.991], [3.996, 7.064, 2.973], [5.994, 8.476, 2.973], [5.994, 9.889, 0.991], [3.996, 5.651, 4.955], [3.996, 7.064, 6.937], [5.994, 8.476, 6.937], [5.994, 9.889, 4.955]]}, "structure_after_relaxing": {"cell_A": [[7.992, 0.0, 0.0], [0.0, 11.302, 0.0], [0.0, 0.0, 7.932]], "symbols": ["Si", "Si", "Ge", "Ge", "Ge", "Ge", "Ge", "Si", "Ge", "Ge", "Ge", "Ge", "Ge", "Ge", "Ge", "Si", "Ge", "Ge", "Ge", "Ge", "Ge", "Ge", "Ge", "Ge", "Ge", "Ge", "Ge", "Ge", "Ge", "Ge", "Ge", "Ge"], "positions_A": [[0.005, 0.027, 1.018], [0.009, 1.393, 2.957], [1.965, 2.816, 2.997], [1.994, 4.235, 0.996], [0.028, -0.003, 4.93], [0.009, 1.392, 6.958], [1.992, 2.84, 6.916], [1.99, 4.227, 4.952], [0.005, 5.655, 0.992], [0.009, 7.067, 2.983], [1.994, 8.504, 2.998], [1.966, 9.922, 0.996], [0.029, 5.625, 4.957], [0.01, 7.067, 6.932], [1.99, 8.51, 6.918], [1.993, 9.898, 4.954], [3.991, 0.004, 0.992], [3.987, 1.416, 2.982], [6.025, 2.786, 2.975], [5.998, 4.234, 0.996], [3.968, -0.025, 4.957], [3.986, 1.416, 6.932], [5.999, 2.809, 6.939], [6.003, 4.227, 4.953], [3.991, 5.649, 0.995], [3.987, 7.072, 2.979], [5.998, 8.474, 2.975], [6.025, 9.921, 0.996], [3.968, 5.619, 4.953], [3.987, 7.073, 6.936], [6.003, 8.48, 6.941], [5.998, 9.898, 4.954]]}}, "second_layer": {"material": "GaAs", "cell": "four atoms", "unstrained_a_by_Vegards_law_A": 5.651, "mean_strain_in_plane_percent": 0.0, "strain_along_growth_axis_percent": -0.0, "mean_tensile_stress_in_plane_GPa": -0.0, "mean_bond_lengths_A": {"Ga–As": 2.447}, "band_gap_eV": {"HSE06": 1.412, "HSE06 with spin–orbit coupling": 1.304}, "HSE06_valleys_above_conduction_edge_eV": {"Γ": [-0.0], "L": [0.35, 0.35, 0.35, 0.35], "Δ": [0.62, 0.62, 0.62], "X": [0.65, 0.65, 0.65]}, "r2SCAN_splitting_of_top_two_valence_bands_eV": 0.0, "structure_before_relaxing": {"cell_A": [[3.996, 0.0, 0.0], [0.0, 5.651, 0.0], [0.0, 0.0, 3.996]], "symbols": ["Ga", "As", "Ga", "As"], "positions_A": [[0.0, 0.0, 0.999], [0.0, 1.413, 2.997], [1.998, 2.826, 2.997], [1.998, 4.238, 0.999]]}, "structure_after_relaxing": {"cell_A": [[3.996, 0.0, 0.0], [0.0, 5.651, 0.0], [0.0, 0.0, 3.996]], "symbols": ["Ga", "As", "Ga", "As"], "positions_A": [[0.0, 0.0, 0.999], [0.0, 1.413, 2.997], [1.998, 2.826, 2.997], [1.998, 4.238, 0.999]]}}, "superlattice_before_relaxing": {"cell_A": [[7.992, 0.0, 0.0], [0.0, 11.302, 0.0], [0.0, 0.0, 31.847]], "symbols": ["Si", "Si", "Ge", "Ge", "Ge", "Ge", "Ge", "Si", "Ge", "Ge", "Ge", "Ge", "Ge", "Ge", "Ge", "Si", "Ge", "Ge", "Ge", "Ge", "Ge", "Ge", "Ge", "Ge", "Ge", "Ge", "Ge", "Ge", "Ge", "Ge", "Ge", "Ge", "Si", "Si", "Ge", "Ge", "Ge", "Ge", "Ge", "Si", "Ge", "Ge", "Ge", "Ge", "Ge", "Ge", "Ge", "Si", "Ge", "Ge", "Ge", "Ge", "Ge", "Ge", "Ge", "Ge", "Ge", "Ge", "Ge", "Ge", "Ge", "Ge", "Ge", "Ge", "Ga", "As", "Ga", "As", "Ga", "As", "Ga", "As", "Ga", "As", "Ga", "As", "Ga", "As", "Ga", "As", "Ga", "As", "Ga", "As", "Ga", "As", "Ga", "As", "Ga", "As", "Ga", "As", "Ga", "As", "Ga", "As", "Ga", "As", "Ga", "As", "Ga", "As", "Ga", "As", "Ga", "As", "Ga", "As", "Ga", "As", "Ga", "As", "Ga", "As", "Ga", "As", "Ga", "As", "Ga", "As", "Ga", "As", "Ga", "As", "Ga", "As", "Ga", "As"], "positions_A": [[0.005, 0.027, 1.018], [0.009, 1.393, 2.957], [1.965, 2.816, 2.997], [1.994, 4.235, 0.996], [0.028, 11.299, 4.93], [0.009, 1.392, 6.958], [1.992, 2.84, 6.916], [1.99, 4.227, 4.952], [0.005, 5.655, 0.992], [0.009, 7.067, 2.983], [1.994, 8.504, 2.998], [1.966, 9.922, 0.996], [0.029, 5.625, 4.957], [0.01, 7.067, 6.932], [1.99, 8.51, 6.918], [1.993, 9.898, 4.954], [3.991, 0.004, 0.992], [3.987, 1.416, 2.982], [6.025, 2.786, 2.975], [5.998, 4.234, 0.996], [3.968, 11.277, 4.957], [3.986, 1.416, 6.932], [5.999, 2.809, 6.939], [6.003, 4.227, 4.953], [3.991, 5.649, 0.995], [3.987, 7.072, 2.979], [5.998, 8.474, 2.975], [6.025, 9.921, 0.996], [3.968, 5.619, 4.953], [3.987, 7.073, 6.936], [6.003, 8.48, 6.941], [5.998, 9.898, 4.954], [0.005, 0.027, 8.949], [0.009, 1.393, 10.888], [1.965, 2.816, 10.928], [1.994, 4.235, 8.927], [0.028, 11.299, 12.861], [0.009, 1.392, 14.89], [1.992, 2.84, 14.848], [1.99, 4.227, 12.883], [0.005, 5.655, 8.923], [0.009, 7.067, 10.915], [1.994, 8.504, 10.929], [1.966, 9.922, 8.928], [0.029, 5.625, 12.889], [0.01, 7.067, 14.863], [1.99, 8.51, 14.85], [1.993, 9.898, 12.885], [3.991, 0.004, 8.924], [3.987, 1.416, 10.914], [6.025, 2.786, 10.906], [5.998, 4.234, 8.927], [3.968, 11.277, 12.888], [3.986, 1.416, 14.864], [5.999, 2.809, 14.871], [6.003, 4.227, 12.884], [3.991, 5.649, 8.927], [3.987, 7.072, 10.91], [5.998, 8.474, 10.907], [6.025, 9.921, 8.928], [3.968, 5.619, 12.884], [3.987, 7.073, 14.867], [6.003, 8.48, 14.872], [5.998, 9.898, 12.886], [0.0, 0.0, 16.862], [0.0, 1.413, 18.86], [1.998, 2.826, 18.86], [1.998, 4.238, 16.862], [0.0, 0.0, 20.858], [0.0, 1.413, 22.856], [1.998, 2.826, 22.856], [1.998, 4.238, 20.858], [0.0, 0.0, 24.854], [0.0, 1.413, 26.852], [1.998, 2.826, 26.852], [1.998, 4.238, 24.854], [0.0, 0.0, 28.85], [0.0, 1.413, 30.848], [1.998, 2.826, 30.848], [1.998, 4.238, 28.85], [0.0, 5.651, 16.862], [0.0, 7.064, 18.86], [1.998, 8.476, 18.86], [1.998, 9.889, 16.862], [0.0, 5.651, 20.858], [0.0, 7.064, 22.856], [1.998, 8.476, 22.856], [1.998, 9.889, 20.858], [0.0, 5.651, 24.854], [0.0, 7.064, 26.852], [1.998, 8.476, 26.852], [1.998, 9.889, 24.854], [0.0, 5.651, 28.85], [0.0, 7.064, 30.848], [1.998, 8.476, 30.848], [1.998, 9.889, 28.85], [3.996, 0.0, 16.862], [3.996, 1.413, 18.86], [5.994, 2.826, 18.86], [5.994, 4.238, 16.862], [3.996, 0.0, 20.858], [3.996, 1.413, 22.856], [5.994, 2.826, 22.856], [5.994, 4.238, 20.858], [3.996, 0.0, 24.854], [3.996, 1.413, 26.852], [5.994, 2.826, 26.852], [5.994, 4.238, 24.854], [3.996, 0.0, 28.85], [3.996, 1.413, 30.848], [5.994, 2.826, 30.848], [5.994, 4.238, 28.85], [3.996, 5.651, 16.862], [3.996, 7.064, 18.86], [5.994, 8.476, 18.86], [5.994, 9.889, 16.862], [3.996, 5.651, 20.858], [3.996, 7.064, 22.856], [5.994, 8.476, 22.856], [5.994, 9.889, 20.858], [3.996, 5.651, 24.854], [3.996, 7.064, 26.852], [5.994, 8.476, 26.852], [5.994, 9.889, 24.854], [3.996, 5.651, 28.85], [3.996, 7.064, 30.848], [5.994, 8.476, 30.848], [5.994, 9.889, 28.85]]}, "superlattice_after_relaxing": {"cell_A": [[7.992, 0.0, 0.0], [0.0, 11.302, 0.0], [0.0, 0.0, 31.847]], "symbols": ["Si", "Si", "Ge", "Ge", "Ge", "Ge", "Ge", "Si", "Ge", "Ge", "Ge", "Ge", "Ge", "Ge", "Ge", "Si", "Ge", "Ge", "Ge", "Ge", "Ge", "Ge", "Ge", "Ge", "Ge", "Ge", "Ge", "Ge", "Ge", "Ge", "Ge", "Ge", "Si", "Si", "Ge", "Ge", "Ge", "Ge", "Ge", "Si", "Ge", "Ge", "Ge", "Ge", "Ge", "Ge", "Ge", "Si", "Ge", "Ge", "Ge", "Ge", "Ge", "Ge", "Ge", "Ge", "Ge", "Ge", "Ge", "Ge", "Ge", "Ge", "Ge", "Ge", "Ga", "As", "Ga", "As", "Ga", "As", "Ga", "As", "Ga", "As", "Ga", "As", "Ga", "As", "Ga", "As", "Ga", "As", "Ga", "As", "Ga", "As", "Ga", "As", "Ga", "As", "Ga", "As", "Ga", "As", "Ga", "As", "Ga", "As", "Ga", "As", "Ga", "As", "Ga", "As", "Ga", "As", "Ga", "As", "Ga", "As", "Ga", "As", "Ga", "As", "Ga", "As", "Ga", "As", "Ga", "As", "Ga", "As", "Ga", "As", "Ga", "As", "Ga", "As"], "positions_A": [[0.004, 0.061, 1.042], [0.01, 1.473, 2.949], [1.964, 2.898, 3.006], [1.994, 4.26, 0.973], [0.028, 11.369, 4.918], [0.009, 1.462, 6.947], [1.991, 2.91, 6.921], [1.989, 4.298, 4.96], [0.004, 5.677, 1.016], [0.011, 7.149, 2.971], [1.994, 8.587, 3.005], [1.957, 9.954, 0.975], [0.028, 5.694, 4.943], [0.01, 7.136, 6.921], [1.989, 8.58, 6.923], [1.993, 9.969, 4.962], [3.993, 0.022, 1.017], [3.985, 1.498, 2.968], [6.027, 2.864, 2.979], [5.999, 4.263, 0.972], [3.968, 11.346, 4.942], [3.985, 1.485, 6.921], [5.999, 2.879, 6.943], [6.002, 4.297, 4.958], [3.993, 5.67, 1.028], [3.986, 7.156, 2.97], [5.999, 8.554, 2.979], [6.035, 9.956, 0.974], [3.968, 5.689, 4.94], [3.987, 7.143, 6.924], [6.003, 8.549, 6.946], [5.999, 9.968, 4.96], [0.006, 0.096, 8.934], [0.009, 1.462, 10.867], [1.965, 2.883, 10.936], [1.994, 4.303, 8.933], [0.029, 11.38, 12.836], [0.012, 1.437, 14.875], [1.997, 2.869, 14.814], [1.991, 4.31, 12.884], [0.006, 5.725, 8.915], [0.01, 7.137, 10.907], [1.994, 8.574, 10.937], [1.965, 9.992, 8.933], [0.029, 5.706, 12.885], [0.012, 7.089, 14.898], [1.996, 8.521, 14.809], [1.993, 9.98, 12.889], [3.99, 0.074, 8.914], [3.987, 1.485, 10.905], [6.026, 2.855, 10.914], [5.998, 4.303, 8.933], [3.967, 11.358, 12.885], [3.984, 1.439, 14.898], [5.994, 2.834, 14.838], [6.002, 4.309, 12.889], [3.991, 5.718, 8.916], [3.987, 7.144, 10.897], [5.998, 8.544, 10.916], [6.026, 9.991, 8.934], [3.968, 5.695, 12.867], [3.984, 7.086, 14.883], [5.996, 8.486, 14.833], [5.999, 9.98, 12.895], [0.003, -0.024, 16.827], [-0.002, 1.331, 18.87], [1.998, 2.74, 18.86], [1.998, 4.198, 16.881], [-0.0, -0.068, 20.871], [0.0, 1.345, 22.869], [1.998, 2.759, 22.853], [1.997, 4.168, 20.852], [0.0, -0.065, 24.868], [0.0, 1.345, 26.874], [1.998, 2.759, 26.845], [1.997, 4.172, 24.849], [-0.0, -0.086, 28.867], [-0.001, 1.352, 30.873], [1.996, 2.798, 30.88], [1.997, 4.16, 28.844], [0.003, 5.631, 16.843], [-0.002, 6.984, 18.881], [1.998, 8.391, 18.862], [1.999, 9.845, 16.88], [-0.0, 5.581, 20.874], [0.0, 6.998, 22.866], [1.997, 8.411, 22.853], [1.998, 9.821, 20.852], [0.0, 5.584, 24.858], [0.0, 6.995, 26.855], [1.998, 8.407, 26.843], [1.998, 9.823, 24.849], [-0.0, 5.57, 28.845], [-0.002, 7.029, 30.819], [1.99, 8.468, 30.887], [2.0, 9.81, 28.839], [3.993, -0.021, 16.841], [3.997, 1.333, 18.879], [5.994, 2.745, 18.864], [5.993, 4.198, 16.881], [3.996, -0.069, 20.873], [3.995, 1.346, 22.866], [5.994, 2.758, 22.855], [5.994, 4.169, 20.857], [3.996, -0.066, 24.859], [3.995, 1.346, 26.855], [5.993, 2.758, 26.843], [5.994, 4.172, 24.849], [3.996, -0.081, 28.842], [3.997, 1.374, 30.819], [5.995, 2.804, 30.876], [5.995, 4.16, 28.839], [3.993, 5.634, 16.836], [3.997, 6.984, 18.878], [5.994, 8.396, 18.866], [5.993, 9.845, 16.88], [3.996, 5.581, 20.873], [3.995, 6.998, 22.867], [5.994, 8.41, 22.855], [5.994, 9.822, 20.856], [3.996, 5.584, 24.861], [3.995, 6.994, 26.861], [5.994, 8.406, 26.841], [5.994, 9.824, 24.849], [3.996, 5.576, 28.859], [3.998, 7.04, 30.839], [6.002, 8.474, 30.883], [5.992, 9.811, 28.833]]}, "run_times": ["r²SCAN+rVV10 relaxation of a strained layer in VASP, 2 runs (4 to 32 atoms): 31 to 2,662 s each on 16 vCPUs (AMD EPYC).", "r²SCAN and HSE06 levels of a strained layer in VASP, 2 runs (4 to 32 atoms): 118 to 2,656 s each on 16 vCPUs (AMD EPYC).", "r²SCAN levels of a strained layer, without and with spin–orbit coupling, in VASP, 2 runs (4 to 32 atoms): 30 to 1,233 s each on 16 vCPUs (AMD EPYC).", "r²SCAN relaxation of the superlattice in VASP (128 atoms): 1,521 s on 60 vCPUs (Intel Xeon)."]}